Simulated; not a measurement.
{"material": "amorphous SiO₂/largely crystalline HfO₂ with an oxide layer of 75% Al and 25% Gd", "family": "dipole layers between amorphous silica and largely crystalline hafnia", "design": {"dopant": "Al", "codopant": "Gd", "share": 25}, "added_cations_1e14_per_cm2": {"Al": 5.44, "Gd": 1.81}, "method": "Learned potentials made this structure. NEP89 quenched the two films, and PET-MAD relaxed them, and then, with every mass set to 25 u, melted the middle of the stack at 5000 K, held it at 3200 K for 4.5 ps, cooled it to 1400 K in 9 ps and then to 100 K, and relaxed it. r²SCAN in VASP at 420 eV (PAW, Γ point, dipole correction) then relaxed it for up to 12 steps, towards 0.12 eV/Å. Atoms tagged 0 stayed where the potentials put them, and those tagged 2 moved as one body. A threshold shift is the vacuum step of a blank, which is the same stack with a layer of HfO₂, less this stack's. The learned potential is poor for open 4f shells, so it melted Y in place of Gd, and only the DFT relaxation tells the two apart. There Gd is trivalent, with its 4f electrons held in the core, so their levels are left out of the gap. Our DFT code has no PAW file of Eu, Gd or Yb with 4f in the core, so VASP calculated these cells. The undoped ones are our DFT code's.", "check_against_measurements": "This method missed its check: for six elements, differences between mean shifts were 0.32 V off, where 0.25 was allowed and predicting no change gives 0.44. That supports a large change's direction, and not its size. The other quantities are unchecked. Measured with Al alone, in other stacks: +40 mV for each 10¹⁴/cm² (Suarez-Segovia et al., IEEE Electron Device Letters), and +0.12 V for 0.56 nm of its oxide (Zheng et al., IEEE Transactions on Electron Devices, 2022). Measured with Gd alone, in other stacks: about −0.35 V from a cap of unknown dose, though +0.11 V without the gate's silicon overlayer (Caraveo-Frescas et al., Applied Physics Letters, 2012).", "limits": "There is no silicon channel, gate metal or fixed charge, and the layer was put at the interface by hand. The potentials have no explicit long-range electrostatics. PET-MAD's energies favour large dipoles more than r²SCAN's do, so it probably exaggerates differences between layers. The slab's free faces can set its gap. The melt's height is fixed by an assumed volume for each oxide, which the added thickness mostly repeats.", "note": "This is one small glass. Its step scatters from glass to glass by 0.6 to 1.2 V, depending on the layer, so only the mean of many is a prediction. A state's shares are of its weight inside VASP's PAW spheres, and another division would give other shares.", "zero_of_the_shifts": "The blank only adds HfO₂ to HfO₂, which should shift nothing, yet its vacuum step lies 0.26 ± 0.05 V from that of the stack with no layer, for an unknown cause. So the zero of these shifts is unsure by about that much, and those from the blank were mostly more negative than the measured ones. This layer's mean shift is negative from the blank and positive from the stack with no layer, so the calculation doesn't show which way it moves a threshold.", "threshold_shift_of_all_cells_V": {"mean": -0.094, "standard_error": 0.076, "cells": 127, "mean_from_the_stack_with_no_layer": 0.171}, "r2SCAN": {"vacuum_step_hafnia_less_silica_eV": -0.175, "slab_gap_eV": 3.839, "highest_filled_state_shares": {"O": 0.94, "Si": 0.0, "Hf": 0.06, "Al": 0.0, "Gd": 0.0}, "lowest_empty_state_shares": {"O": 0.23, "Si": 0.04, "Hf": 0.6, "Al": 0.02, "Gd": 0.1}, "threshold_shift_V": -1.465, "largest_force_left_eV_per_angstrom": 0.143, "dopants": {"Al": {"effective_coordination_number": 4.23, "oxygen_bond_angstrom": 1.809, "share_of_its_oxygens_on_Si": 0.43, "share_of_its_oxygens_on_Hf": 0.52}, "Gd": {"effective_coordination_number": 4.27, "oxygen_bond_angstrom": 2.247, "share_of_its_oxygens_on_Si": 0.7, "share_of_its_oxygens_on_Hf": 0.5}}, "Si_O_Si_bridges": 41, "oxygens_on_one_Si": 14, "O_O_bonds": 0}, "HSE06_on_that_structure": {"slab_gap_eV": 4.848}, "structure_from_the_learned_potentials": {"cell_angstrom": [10.5, 10.5, 29.0], "elements": "O O Si O Si O Si O O O O Si O Si O O Si O O O O O O Si O O O O Si O O O Si Si Si O O Si O O Si O Si O O Si Si O O Si O Si Si O Si Si O O O O O O O O O O O Si O O Si Si O O Hf Hf O O O Hf Hf O O O O Hf Hf O Hf O Hf Hf O O O O O O O Hf Hf O O O O O O O O O Hf Hf O O O Hf Hf O O Hf O Hf O O O O Hf O Hf Hf O Hf Hf O O O O O Hf O Hf O O O Al Gd O O O Al O Al O Al O Al O O O O O O Gd Al", "tags": "00001100111011010101000000110000100001011011001110101111010001100100101011122122111212212221211121221111211112211212122221222111222112221212122111111111111111111111", "positions_angstrom": [[2.664, 7.051, 7.646], [5.564, 3.476, 8.117], [6.219, 0.589, 7.147], [2.446, 10.055, 9.057], [10.496, 6.757, 14.044], [8.282, 3.32, 13.715], [6.163, 3.412, 6.617], [1.375, 8.033, 5.613], [0.061, 1.542, 14.946], [6.524, 6.42, 10.157], [1.584, 10.364, 13.471], [8.824, 4.387, 7.435], [1.578, 6.706, 14.476], [4.385, 0.747, 11.495], [7.292, 1.156, 8.259], [8.936, 8.539, 11.85], [5.41, 6.345, 6.123], [4.128, 7.306, 9.899], [6.736, 7.254, 5.814], [7.778, 0.198, 10.743], [0.376, 8.959, 7.864], [8.032, 5.595, 8.115], [9.531, 3.603, 8.675], [0.558, 3.048, 8.697], [3.46, 4.846, 8.696], [6.916, 9.828, 6.413], [4.115, 9.848, 12.146], [5.344, 0.786, 10.17], [0.179, 8.973, 6.266], [4.008, 6.889, 5.429], [3.392, 2.081, 8.717], [5.607, 4.732, 5.799], [2.07, 2.917, 11.591], [7.649, 8.38, 6.605], [3.836, 6.4, 8.573], [9.908, 4.815, 6.294], [5.872, 1.86, 6.15], [0.567, 1.078, 13.412], [5.21, 6.528, 7.722], [0.041, 6.544, 12.399], [5.908, 3.152, 11.467], [7.77, 8.082, 8.215], [5.338, 7.195, 11.021], [9.143, 6.703, 10.073], [9.162, 8.438, 5.967], [3.307, 0.58, 8.095], [7.79, 6.752, 9.17], [0.011, 10.472, 10.152], [0.959, 2.436, 12.667], [0.934, 4.253, 6.189], [2.859, 4.152, 12.272], [4.21, 3.451, 8.981], [6.926, 1.178, 9.861], [3.044, 1.624, 11.373], [0.93, 9.448, 9.324], [7.436, 8.255, 12.825], [0.987, 2.714, 5.567], [4.683, 3.552, 10.516], [1.383, 4.032, 7.718], [1.86, 5.415, 5.555], [4.829, 0.07, 7.843], [1.245, 3.154, 10.18], [7.132, 2.686, 10.542], [2.594, 0.757, 6.64], [7.766, 3.491, 6.635], [7.382, 6.775, 13.485], [0.278, 0.039, 5.76], [2.464, 6.873, 6.026], [6.266, 8.37, 11.69], [0.528, 1.597, 7.949], [10.038, 7.438, 11.163], [1.073, 1.298, 6.419], [4.426, 6.644, 12.274], [4.599, 5.098, 14.656], [6.42, 2.758, 17.014], [2.519, 8.713, 23.15], [1.048, 8.716, 21.757], [7.804, 4.279, 16.158], [9.019, 8.724, 21.549], [2.52, 1.711, 23.15], [5.478, 8.679, 19.295], [10.156, 10.446, 19.791], [4.996, 6.824, 19.835], [1.373, 10.464, 23.571], [5.029, 0.238, 14.905], [2.52, 5.209, 23.148], [10.436, 3.462, 22.034], [3.201, 8.637, 15.317], [7.773, 5.214, 23.134], [3.818, 6.962, 23.52], [5.182, 6.963, 22.044], [4.18, 1.558, 19.421], [3.816, 10.462, 23.525], [10.204, 3.54, 19.819], [7.33, 8.513, 18.885], [9.756, 9.219, 17.299], [9.019, 1.713, 21.552], [5.464, 1.793, 12.403], [1.051, 5.212, 21.751], [5.18, 10.463, 22.047], [4.148, 5.139, 19.134], [3.542, 5.969, 17.158], [5.308, 0.057, 19.965], [4.897, 1.403, 17.493], [3.765, 8.717, 21.564], [2.513, 0.648, 19.224], [10.213, 3.565, 16.28], [2.266, 4.773, 19.226], [7.434, 9.567, 13.818], [6.295, 8.714, 21.751], [5.184, 3.462, 22.044], [1.043, 10.299, 18.246], [1.883, 8.548, 17.802], [6.297, 1.711, 21.758], [2.557, 3.328, 16.185], [10.438, 6.963, 22.033], [2.182, 7.17, 16.46], [9.07, 6.966, 23.502], [6.627, 10.461, 23.569], [7.772, 8.714, 23.136], [9.023, 5.215, 21.549], [7.131, 4.802, 14.278], [1.372, 3.463, 23.571], [9.068, 10.466, 23.512], [3.769, 1.71, 21.564], [0.102, 1.605, 17.802], [9.155, 7.978, 18.731], [0.071, 7.073, 19.895], [7.774, 1.712, 23.14], [10.434, 10.466, 22.037], [3.817, 3.459, 23.52], [3.824, 10.279, 16.382], [9.327, 1.811, 19.368], [6.297, 5.214, 21.75], [6.628, 3.467, 23.565], [1.375, 6.96, 23.565], [1.996, 0.621, 16.528], [9.068, 3.465, 23.505], [0.413, 5.301, 19.096], [3.769, 5.209, 21.564], [6.486, 1.14, 14.156], [1.051, 1.714, 21.755], [6.629, 6.965, 23.564], [8.983, 6.111, 17.993], [9.084, 2.735, 15.2], [9.283, 9.954, 15.252], [4.683, 9.016, 17.605], [9.476, 5.735, 14.792], [4.875, 3.417, 19.892], [9.54, 5.214, 16.492], [9.616, 0.516, 12.914], [9.294, 10.307, 11.359], [0.714, 5.867, 17.115], [1.136, 2.326, 16.406], [0.833, 8.152, 10.436], [3.856, 4.466, 16.145], [5.108, 4.174, 17.444], [10.049, 8.257, 14.377], [7.961, 1.337, 15.616], [5.951, 2.865, 15.012], [7.654, 2.178, 18.46], [5.93, 4.358, 12.534], [2.761, 8.602, 13.246], [4.198, 5.031, 12.958]]}, "structure_after_r2SCAN": {"cell_angstrom": [10.5, 10.5, 29.0], "elements": "O O Si O Si O Si O O O O Si O Si O O Si O O O O O O Si O O O O Si O O O Si Si Si O O Si O O Si O Si O O Si Si O O Si O Si Si O Si Si O O O O O O O O O O O Si O O Si Si O O Hf Hf O O O Hf Hf O O O O Hf Hf O Hf O Hf Hf O O O O O O O Hf Hf O O O O O O O O O Hf Hf O O O Hf Hf O O Hf O Hf O O O O Hf O Hf Hf O Hf Hf O O O O O Hf O Hf O O O Al Gd O O O Al O Al O Al O Al O O O O O O Gd Al", "tags": "00001100111011010101000000110000100001011011001110101111010001100100101011122122111212212221211121221111211112211212122221222111222112221212122111111111111111111111", "positions_angstrom": [[2.664, 7.051, 7.646], [5.564, 3.476, 8.117], [6.219, 0.589, 7.147], [2.446, 10.055, 9.057], [10.76, 6.711, 13.97], [8.313, 3.238, 13.68], [6.163, 3.412, 6.617], [1.375, 8.033, 5.613], [0.161, 1.574, 14.873], [6.566, 6.441, 10.15], [1.619, 10.463, 13.292], [8.824, 4.387, 7.435], [1.852, 6.548, 14.331], [4.422, 0.777, 11.488], [7.292, 1.156, 8.259], [9.003, 8.501, 11.844], [5.41, 6.345, 6.123], [4.166, 7.32, 9.884], [6.736, 7.254, 5.814], [7.765, 0.157, 10.74], [0.376, 8.959, 7.864], [8.032, 5.595, 8.115], [9.531, 3.603, 8.675], [0.558, 3.048, 8.697], [3.46, 4.846, 8.696], [6.916, 9.828, 6.413], [4.147, 9.834, 12.03], [5.355, 0.841, 10.141], [0.179, 8.973, 6.266], [4.008, 6.889, 5.429], [3.392, 2.081, 8.717], [5.607, 4.732, 5.799], [2.104, 2.96, 11.572], [7.649, 8.38, 6.605], [3.836, 6.4, 8.573], [9.908, 4.815, 6.294], [5.872, 1.86, 6.15], [0.572, 1.146, 13.317], [5.21, 6.528, 7.722], [0.159, 6.493, 12.322], [5.962, 3.148, 11.427], [7.77, 8.082, 8.215], [5.383, 7.212, 11.016], [9.202, 6.708, 10.034], [9.162, 8.438, 5.967], [3.307, 0.58, 8.095], [7.826, 6.756, 9.17], [-0.008, 10.459, 10.138], [0.939, 2.522, 12.598], [0.934, 4.253, 6.189], [2.909, 4.186, 12.243], [4.21, 3.451, 8.981], [6.948, 1.172, 9.859], [3.086, 1.668, 11.384], [0.935, 9.454, 9.319], [7.509, 8.188, 12.86], [0.987, 2.714, 5.567], [4.726, 3.562, 10.496], [1.383, 4.032, 7.718], [1.86, 5.415, 5.555], [4.829, 0.07, 7.843], [1.286, 3.17, 10.15], [7.193, 2.68, 10.512], [2.594, 0.757, 6.64], [7.766, 3.491, 6.635], [7.465, 6.706, 13.502], [0.278, 0.039, 5.76], [2.464, 6.873, 6.026], [6.334, 8.348, 11.732], [0.528, 1.597, 7.949], [10.101, 7.417, 11.14], [1.073, 1.298, 6.419], [4.475, 6.632, 12.237], [4.818, 5.042, 14.586], [6.643, 2.625, 16.954], [2.914, 8.562, 22.928], [1.444, 8.565, 21.534], [8.009, 4.213, 16.063], [9.415, 8.573, 21.327], [2.916, 1.56, 22.927], [5.794, 8.557, 19.037], [10.466, 10.276, 19.587], [5.368, 6.7, 19.618], [1.768, 10.313, 23.348], [5.248, 0.225, 14.741], [2.915, 5.058, 22.925], [10.832, 3.311, 21.812], [3.392, 8.596, 15.069], [8.169, 5.063, 22.912], [4.213, 6.811, 23.298], [5.578, 6.812, 21.822], [4.461, 1.43, 19.261], [4.212, 10.311, 23.303], [10.57, 3.358, 19.623], [7.67, 8.488, 18.719], [10.137, 9.028, 17.208], [9.415, 1.562, 21.33], [5.532, 1.797, 12.375], [1.447, 5.061, 21.529], [5.576, 10.312, 21.824], [4.456, 5.018, 19.014], [3.819, 5.924, 17.03], [5.584, -0.098, 19.75], [5.158, 1.288, 17.34], [4.161, 8.566, 21.342], [2.758, 0.614, 19.05], [10.415, 3.569, 16.267], [2.573, 4.646, 19.012], [7.62, 9.486, 13.851], [6.69, 8.563, 21.528], [5.579, 3.311, 21.821], [1.36, 10.226, 18.024], [2.388, 8.6, 17.541], [6.693, 1.56, 21.535], [2.737, 3.292, 16.039], [10.834, 6.812, 21.81], [2.484, 7.103, 16.291], [9.466, 6.815, 23.28], [7.022, 10.31, 23.346], [8.168, 8.564, 22.913], [9.418, 5.064, 21.327], [7.121, 4.708, 14.268], [1.768, 3.312, 23.348], [9.464, 10.315, 23.29], [4.164, 1.559, 21.341], [0.286, 1.437, 17.575], [9.507, 7.968, 18.767], [0.507, 6.948, 19.728], [8.17, 1.561, 22.918], [10.83, 10.315, 21.815], [4.213, 3.308, 23.297], [4.076, 10.141, 16.197], [9.619, 1.678, 19.202], [6.693, 5.063, 21.527], [7.023, 3.316, 23.343], [1.771, 6.81, 23.343], [2.255, 0.586, 16.33], [9.463, 3.314, 23.283], [0.716, 5.169, 18.933], [4.164, 5.058, 21.341], [6.715, 1.169, 14.067], [1.446, 1.563, 21.533], [7.024, 6.814, 23.341], [9.284, 6.075, 17.97], [9.184, 2.799, 15.214], [9.5, 9.894, 15.246], [5.131, 8.9, 17.291], [9.717, 5.784, 14.763], [5.222, 3.271, 19.694], [9.784, 5.245, 16.436], [9.61, 0.566, 12.867], [9.287, 10.279, 11.356], [1.005, 5.893, 16.997], [1.325, 2.272, 16.256], [0.888, 8.164, 10.423], [4.073, 4.38, 16.067], [5.343, 4.082, 17.314], [10.496, 8.285, 14.239], [8.094, 1.334, 15.605], [6.074, 2.828, 14.964], [7.935, 2.113, 18.367], [6.008, 4.362, 12.469], [2.687, 8.602, 13.064], [4.271, 5.039, 12.919]]}, "run_times": ["melt and quench of 2 cells with the learned potential PET-MAD, 64 runs (164 atoms): 2,095 to 5,584 s each on 4 vCPUs (AMD EPYC, Intel Xeon).", "r²SCAN relaxation in VASP, 128 runs (164 atoms): 663 to 18,390 s each on 16 vCPUs (AMD EPYC, Intel Xeon).", "HSE06 single point in VASP, 4 runs (164 atoms): 1,049 to 1,639 s each on 16 vCPUs (AMD EPYC, Intel Xeon)."]}